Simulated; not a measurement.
{"formula": "Ag6InO8Cl", "space_group": "Fm-3m", "property": "band gap", "method": {"name": "HSE06, without phonons or spin–orbit coupling", "program": "dft", "known_error": "In our tests HSE06 closed several narrow gaps, of up to 0.3 eV, and an optical one of 0.75 eV. A zero can also be false where the real crystal has a lower symmetry."}, "notes": ["The calculation keeps the crystal's symmetry, so it could miss a gap that needs orbitals or charges to order, or atoms to pair."], "caution": "The crystal's structure or ground state is in some doubt; see the notes after the results.", "values": {"band_gap_eV": 0.0, "band_gap_with_spin_orbit_eV": null}, "structure": {"cell": {"a": 9.816}, "sites": [["Ag", "24d", 0, 0.25, 0.25], ["In", "4a", 0, 0, 0], ["Cl", "4b", 0.5, 0.5, 0.5], ["O", "32f", 0.1366, 0.1366, 0.1366]], "relaxed_in": "r²SCAN", "starting_structure": "a guess, made by putting other elements into another crystal's structure, and relaxing or resizing it with learned potentials"}, "ground_state": {"method": "r²SCAN", "program": "dft", "energy_above_hull_meV_per_atom": 2, "band_gap_eV": 0.0, "magnetic_order": "none"}, "notes_on_the_results": {"notes": ["HSE06 with spin–orbit coupling wasn't run, since so plain a metal would have no gap with it either.", "The remaining notes are on the crystal's structure and ground state.", "By the formula's charges, there are holes on its Ag or its anions, which r²SCAN may spread too far. So the real crystal may have moments or a gap, as most other salts with such holes do in our calculations."]}, "run_times": {"this_property": ["HSE06 single point with band energies (16 atoms, 4×4×4 k-mesh, bands at 1 k-point): 11 s on 16 vCPUs (AMD EPYC).", "HSE06 single point (16 atoms, 4×4×4 k-mesh): 21 s on 16 vCPUs (AMD EPYC).", "Together these used 8.5 vCPU-minutes."]}}